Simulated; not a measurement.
{"formula": "CoSi2", "space_group": "Cmce", "property": "orbital make-up of the electronic states", "method": {"name": "r²SCAN, with Löwdin's projections of the states", "program": "our DFT code", "known_error": "In our tests on 61 crystals, our DFT code and VASP agreed within 0.05 eV on a centre and 1 point on a share nine times in ten, but another choice of orbitals often changes a share by 10 to 60% of itself, and typically moves a centre by 0.1 eV, or by 0.3 for an early metal's d and 0.7 for a metal's p."}, "notes": ["Our DFT code projects the states on free atoms' orbitals, made orthogonal by Löwdin's method, and our own script averages over energy, so counts and shares are approximate.", "A shell's centre is the mean energy of the middle 80% of its filled states, over all its element's atoms, and its marks are the means around their 10% and 90% points. Its count includes its share of the bonds, so a formally empty shell has one too.", "Energies are from the Fermi level, and states are counted down to −12 eV, or −17 for Si 3p. A shell may have gaps between its marks, so its centre is a mean and needn't be a level. Weight in a distant band can pull a mark far out, and the centre too.", "Densities of states are of both spins, and are converged to about 5%, except beside narrow peaks and in dips. Those at the Fermi level are averaged over about 0.1 eV, so beside a steep edge they take in its tail.", "The rest of the states lies in shells that aren't named, such as most elements' outer s, or in no orbital, as between the atoms. Most metals' empty p shells aren't projected on, so their neighbours' counts and shares take in part of that weight.", "The remaining notes are on the crystal's structure and ground state.", "r²SCAN puts the magnetic metals Cr, Fe and Co too low in energy beside many of their compounds, so one that has been made can seem unstable, most of all where that element is among its competing phases."], "structure": {"cell": {"a": 10.325, "b": 5.329, "c": 5.329}, "sites": [["Co", "8d", 0.1187, 0, 0], ["Si", "8e", 0.25, 0.2459, 0.25], ["Si", "8f", 0, 0.1594, 0.3405]], "relaxed_in": "r²SCAN", "starting_structure": "a calculated one from the Alexandria database"}, "values": {"filled_shells": {"Co 3d": {"electrons_per_atom": 8.1, "centre_eV": -2.3, "lower_mark_eV": -4.8, "upper_mark_eV": -0.9}, "Si 3p": {"electrons_per_atom": 2.8, "centre_eV": -4.64, "lower_mark_eV": -9.8, "upper_mark_eV": -1.0}}, "states_at_the_fermi_level_per_eV_per_atom": 0.22, "mean_states_per_eV_per_atom_in_ranges_from_the_fermi_level": {"−1.5 to 0 eV": 0.75, "−0.3 to 0 eV": 0.3, "0 to 0.3 eV": 0.22, "0 to 1.5 eV": 0.18}, "shares_at_the_fermi_level_percent": {"Co 3d": 54, "Si 3p": 33, "the rest": 12}, "states_at_the_fermi_level_per_eV_per_atom_of_its_element": {"Co 3d": 0.36, "Si 3p": 0.11}}, "ground_state": {"method": "r²SCAN", "program": "our DFT code", "energy_above_hull_meV_per_atom": 61, "magnetic_order": "none"}, "notes_on_the_results": {"notes": ["Within 1.5 eV of the Fermi level the density of states, per eV and atom and averaged over about 0.1 eV, is highest (1.29) at −1.35 eV. Within 1.5 eV of the Fermi level it is lowest (0.13) at +1.45 eV.", "The remaining notes are on the crystal's structure and ground state.", "The crystal lies 61 meV per atom above another structure of this formula, a measured one (COD 1008148) in space group Fm-3m."]}, "run_times": {"this_property": ["Our DFT code, r²SCAN single point with density of states (12 atoms, 448 k-points, 2,548-point k-mesh for the density of states): 17 s on 16 vCPUs (AMD EPYC)."]}}